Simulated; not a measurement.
{"formula": "YTaO4", "space_group": "P2_1/c", "property": "spin–orbit splittings at the band edges", "method": {"name": "r²SCAN with spin–orbit coupling", "program": "dft", "known_error": "In our tests on 11 semiconductors with no atom heavier than tellurium, r²SCAN's split-off energies were typically 5% under the measured ones (in Carrier and Wei, arXiv:cond-mat/0403409), while its gaps are usually too narrow, and its spin splittings have had only one test against measurement (Sakano et al., arXiv:1205.3005)."}, "notes": ["The bands, and so the gap, were made self-consistent with spin–orbit coupling, with no atom moved.", "The crystal has an inversion, which with time reversal keeps every level twofold, so no band's spins are split.", "The remaining notes are on the crystal's structure and ground state.", "In a wide-gap oxide of Ti, V, Nb, Ta, Mo or W, the gap in r²SCAN is typically 0 to 15% below the measured edge of absorption, by our tests."], "caution": "The crystal's structure or ground state is in some doubt; see the notes after the results.", "values": {"r²SCAN_gap_without_the_coupling_eV": 3.27, "r²SCAN_gap_with_the_coupling_eV": 3.25, "valence_top_at": "Γ", "conduction_bottom_at": "Γ", "valence_spin_splitting_meV": 0, "valence_spin_splitting_coefficient_α_eV_Å": 0, "conduction_spin_splitting_meV": 0, "conduction_spin_splitting_coefficient_α_eV_Å": 0}, "measured": ["Measured on YTaO4 (phase not stated): optical gap 5.2 eV (luminescence excitation spectrum).", "Measured on YTaO4 (phase not stated): optical gap 5.0 eV (luminescence excitation spectrum).", "Measured on YTaO4 (phase not stated): optical gap 5.1 eV (undoped, absorption and luminescence spectra)."], "structure": {"cell": {"a": 5.847, "b": 4.958, "c": 5.769, "beta": 110.11}, "sites": [["Y", "2a", 0, 0, 0], ["Ta", "2d", 0.5, 0, 0.5], ["O", "4e", 0.1766, 0.1584, 0.3821], ["O", "4e", 0.3793, 0.715, 0.6844]], "relaxed_in": "r²SCAN", "starting_structure": "a calculated one from the Alexandria database"}, "ground_state": {"method": "r²SCAN", "program": "dft", "energy_above_hull_meV_per_atom": 83, "magnetic_order": "none"}, "notes_on_the_results": {"notes": ["Without the coupling, neither edge is a threefold level that lies clear of the other bands, so no split-off energy is given.", "The remaining notes are on the crystal's structure and ground state.", "The crystal lies 83 meV per atom above another structure of this formula, a measured one (COD 1535553) in space group P2/c."]}, "run_times": {"this_property": ["r²SCAN+SOC single point with band energies (12 atoms, 60 k-points, with a search for the band edges over many further k-points): 9 s on 16 vCPUs (AMD EPYC)."]}}